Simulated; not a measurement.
{"formula": "ScZrRuCu", "space_group": "F-43m", "property": "relaxed structure and formation energy", "method": {"name": "r²SCAN", "program": "dft", "known_error": "On alloys and other crystals with few anions or none in our tests, it missed measured formation enthalpies by 0.05 eV per atom and volumes by 1.5% on average. Its competing phases and elements may have used any of our builds. Put on one zero, their energies agreed within 0.13 meV per atom in nine of ten, but about one magnetic run in fifty ended in another state."}, "notes": ["A learned potential took the relaxation's first steps, and DFT finished it. No distortion of lower symmetry was looked for, except any that an order of spins or orbitals brings, so the crystal may be unstable against one.", "The hull is built from a list of measured and predicted phases of these elements, in the same method. Most of those were relaxed by a learned potential and then loosely by DFT, which in a few left the potential's cell as it was.", "In our tests the cohesive energies of 22 transition metals missed by 0.4 eV per atom on average, and a compound carries its elements' errors in proportion.", "The states at the Fermi level are averaged over about 0.1 eV.", "Our list of phases has no other structure of this formula, so none was compared."], "structure": {"cell": {"a": 6.479}, "sites": [["Sc", "4a", 0, 0, 0], ["Zr", "4b", 0.5, 0.5, 0.5], ["Ru", "4c", 0.25, 0.25, 0.25], ["Cu", "4d", 0.75, 0.75, 0.75]], "relaxed_in": "r²SCAN", "before_relaxation": {"source": "a calculated one from the Alexandria database", "space_group": "F-43m", "cell": {"a": 6.523}, "sites": [["Sc", "4a", 0, 0, 0], ["Zr", "4b", 0.5, 0.5, 0.5], ["Ru", "4c", 0.25, 0.25, 0.25], ["Cu", "4d", 0.75, 0.75, 0.75]]}}, "values": {"formation_energy_eV_per_atom": -0.439, "energy_above_hull_meV_per_atom": 56, "cohesive_energy_eV_per_atom": 5.42, "band_gap_eV": 0.0, "states_at_fermi_level_per_eV_per_atom": 0.6, "unenhanced_sommerfeld_coefficient_mJ_per_K2_per_mol_of_atoms": 1.41, "density_g_per_cm3": 7.35, "volume_Å3_per_atom": 17.0, "magnetic_order": "none", "dimensions_of_bonding": 3, "is_polar": false, "nearest_neighbours_Å": {"Sc–Cu": 2.81, "Sc–Ru": 2.81, "Zr–Ru": 2.81}, "neighbours": {"Sc": "4 Ru at 2.81 Å, 4 Cu at 2.81 Å and 6 Zr at 3.24 Å", "Zr": "4 Ru at 2.81 Å, 4 Cu at 2.81 Å and 6 Sc at 3.24 Å", "Ru": "4 Sc at 2.81 Å, 4 Zr at 2.81 Å and 6 Cu at 3.24 Å", "Cu": "4 Sc at 2.81 Å, 4 Zr at 2.81 Å and 6 Ru at 3.24 Å"}, "lowest_mixture_of_other_formulas": [{"formula": "ScCu", "space_group": "Pm-3m", "share_of_atoms": 0.5, "formation_energy_eV_per_atom": -0.27, "structure_is_from": "the Materials Project"}, {"formula": "ZrRu", "space_group": "Pm-3m", "share_of_atoms": 0.5, "formation_energy_eV_per_atom": -0.72, "structure_is_from": "the Materials Project"}], "energy_above_that_mixture_meV_per_atom": 56}, "notes_on_the_results": {"notes": ["The formation energy is relative to hcp Sc (ferromagnetic in r²SCAN, unlike the real metal; the moments lower that metal by about 40 meV per Sc atom), ω-Zr (lower in r²SCAN than its usual form), hcp Ru and fcc Cu.", "No lower state came from starting with parallel or opposed spins."]}, "run_times": {"relaxation_and_ground_state": ["The learned potential PET-MAD, first guess at the structure, which DFT may not use (4 atoms): 9 s on 4 vCPUs (Intel Xeon).", "r²SCAN single point, 12 runs: from 4 s (4 atoms, 8×8×8 k-mesh, light settings) to 31 s (8 atoms, 256 k-points, spin-polarised, light settings) on 4 vCPUs, summing to 2.2 min.", "r²SCAN relaxation, 2 runs (4 atoms): 12 s (8×8×8 k-mesh, 5 steps) and 24 s (15×15×15 k-mesh, 4 steps) on 4 vCPUs (Intel Xeon).", "r²SCAN single point with band energies (4 atoms, 9×9×9 k-mesh, bands at 108 k-points): 13 s on 4 vCPUs (Intel Xeon).", "Together these used 13 vCPU-minutes."]}}